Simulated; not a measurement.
{"formula": "AgMnTe3", "space_group": "R-3", "property": "Bader charges", "method": {"name": "r²SCAN+rVV10, with Bader's analysis of the density", "program": "our DFT code", "known_error": "In our tests on over 100 crystals, our DFT code's and VASP's mean charges of an element differed by 0.01 e in the median, and by about 0.3 e at most, in perchlorates, where our DFT code's match a calculation with all the electrons."}, "notes": ["A Bader charge is not an oxidation state: in a salt it's usually smaller, and in an alloy it also counts how the atoms share the space.", "Our own script averages the atoms' charges, and gives any maximum of the density on a bond between two like atoms of a non-metal or metalloid to those atoms.", "Electrons between the atoms, as in an electride, count as an atom's unless the density has a maximum there.", "The values leave out spin–orbit coupling.", "The remaining notes are on the crystal's structure and ground state.", "r²SCAN+rVV10 can give a metal moments that are too large, or that the real one lacks, and can choose the wrong order."], "values": {"mean_charges_e": {"Ag": 0.19, "Mn": 0.82, "Te": -0.34}, "mean_basin_volumes_Å3": {"Ag": 20.6, "Mn": 12.3, "Te": 32.8}}, "structure": {"cell": {"a": 7.116, "c": 17.97}, "sites": [["Ag", "6c", 0, 0, 0.135], ["Mn", "6c", 0, 0, 0.336], ["Te", "18f", 0.0041, 0.3699, 0.9185]], "relaxed_in": "r²SCAN+rVV10", "starting_structure": "a calculated one from the Alexandria database"}, "ground_state": {"method": "r²SCAN+rVV10", "program": "our DFT code", "energy_above_hull_meV_per_atom": 91, "magnetic_order": "ferromagnetic"}, "run_times": {"this_property": ["Our DFT code, r²SCAN+rVV10 single point with Bader charges (10 atoms, 392 k-points, spin-polarised): 39 s on 16 vCPUs (Intel Xeon)."]}}